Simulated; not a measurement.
{"formula": "SrPd4Te2", "space_group": "P4_2/mnm", "property": "electric field gradients and quadrupole couplings", "method": {"name": "r²SCAN", "program": "our DFT code", "known_error": "In our tests on 74 crystals, 83 quadrupole couplings of various elements lay typically 10% from the measured ones, and within 25% four times in five, though small ones can be far off."}, "notes": ["The gradients are for atoms at rest. Vzz is the tensor's principal value of largest size. A coupling is the size of eQVzz/h, for the isotope's tabulated quadrupole moment Q (Stone, IAEA, INDC(NDS)-0833, 2021).", "Spin–orbit coupling is left out, which can move the gradients at and beside Te. In our tests it moved some heavy elements' by next to nothing, and Bi's in Bi₂Se₃ by over half.", "The gradient at Pd is what is left of large parts that cancel. In our repeats of gradients over 0.3 × 10²¹ V/m² that passed our other checks, our DFT code's and VASP's sizes differed by over a quarter at 3 of 36 sites of Pd and 12 of 55 of Pt."], "caution": "Some of these results are doubtful; see the notes after them.", "values": {"sites": {"Sr": {"Vzz_1e21_V_per_m2": 3.16, "asymmetry": 0.64, "isotope": "87Sr", "quadrupole_coupling_size_MHz": 23.3, "highest_NQR_line_MHz": 3.75}, "Pd": {"Vzz_1e21_V_per_m2": -1.73, "asymmetry": 0.05, "Vzz_axis": "at right angles to c", "isotope": "105Pd", "quadrupole_coupling_size_MHz": 27.6, "highest_NQR_line_MHz": 8.29}, "Te": {"Vzz_1e21_V_per_m2": -39.5, "asymmetry": 0.52}}}, "structure": {"cell": {"a": 8.106, "c": 4.367}, "sites": [["Sr", "2a", 0, 0, 0], ["Pd", "8i", 0.1415, 0.6012, 0], ["Te", "4f", 0.2808, 0.2808, 0]], "relaxed_in": "r²SCAN", "starting_structure": "a calculated one from the Alexandria database"}, "ground_state": {"method": "r²SCAN", "program": "our DFT code", "energy_above_hull_meV_per_atom": 47, "magnetic_order": "none"}, "notes_on_the_results": {"notes": ["At Pd, a coarser mesh of k-points changes the gradient by 19%.", "Among the atoms of Pd, Vzz lies along 4 different directions.", "By Löwdin's projections, Pd's d orbitals hold 9.43 electrons, and dxy + dx²−y² − (dxz + dyz)/2 − dz² is −0.07, with z along the axis of Vzz. These counts move charge from anions to cations, so they compare only between sites with like neighbours, and to about 0.03 electron. A positive imbalance makes Vzz more positive, but uneven p orbitals, which aren't counted, often outweigh it.", "At Sr and Te, a coarser mesh of k-points may change the gradient by up to a quarter, or by 0.04 × 10²¹ V/m² where it is small."]}, "run_times": {"this_property": ["Our DFT code, r²SCAN single point with electric field gradients (14 atoms, 648 k-points): 23 s on 16 vCPUs (Intel Xeon).", "Our DFT code, r²SCAN single point with electric field gradients (14 atoms, 300 k-points): 20 s on 4 vCPUs (AMD EPYC).", "Our DFT code, r²SCAN single point (14 atoms, 300 k-points): 30 s on 4 vCPUs (AMD EPYC).", "Together these used 9.5 vCPU-minutes."]}}